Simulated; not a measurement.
{"formula": "CaIn2Te4", "space_group": "I4/m", "property": "refractive index and optical absorption", "method": {"name": "r²SCAN+rVV10 by independent particles, moved to HSE06's gap, without excitons, local fields, phonons or spin–orbit coupling", "program": "dft", "known_error": "In our tests on 54 crystals with direct gaps over 1.2 eV, it missed the refractive index measured below the gap by 3% on average, while Abbe numbers were about a quarter too high, and absorption near the edge was often only half the measured."}, "notes": ["If p, d or f levels of Te form a band edge, spin–orbit coupling mixes them, which can brighten a weak or forbidden transition, though not one that parity forbids.", "The onsets share the error of HSE06's gap. In our tests on 150 semiconductors to which it gave 1 to 4 eV, HSE06 missed the measured gap by 0.3 eV on average, and was up to about 1 eV too narrow in ionic ones.", "Coordinates of k are in the reciprocal axes of the conventional cell.", "The remaining notes are on the crystal's structure and ground state.", "The gap in r²SCAN+rVV10 is typically 20 to 30% too narrow, by our tests.", "With spin–orbit coupling a gap in r²SCAN+rVV10 is usually too narrow, so it needn't be nearer the real one than the gap without."], "caution": "Some of these results are doubtful; see the notes after them.", "structure": {"cell": {"a": 8.396, "c": 7.19}, "sites": [["Ca", "2a", 0, 0, 0], ["In", "4d", 0, 0.5, 0.25], ["Te", "8h", 0.1898, 0.3246, 0]], "relaxed_in": "r²SCAN+rVV10", "starting_structure": "a calculated one from the Alexandria database"}, "values": {"refractive_index_at_long_wavelengths": 2.79, "electronic_permittivity": 7.76, "refractive_index_at_589_nm": 3.22, "refractive_index_at_589_nm_by_polarisation": {"across c": 3.08, "along c": 3.47}, "birefringence_at_long_wavelengths": 0.27, "birefringence_at_589_nm": 0.385, "abbe_number": null, "onset_of_direct_absorption_at_1_per_μm_eV": 2.58, "onset_above_band_gap_eV": 0.92, "onset_of_direct_absorption_at_10_per_μm_eV": 2.69, "direct_absorption_at_589_nm_per_μm": 0, "efficiency_of_an_ideal_solar_cell_0.5_μm_thick_by_direct_absorption_percent": 6.7}, "ground_state": {"method": "r²SCAN+rVV10", "program": "dft", "energy_above_hull_meV_per_atom": 92, "magnetic_order": "none"}, "notes_on_the_results": {"notes": ["Every transition is moved up by 0.48 eV, which makes the least direct gap 2.26 eV, as in HSE06. The band gap in HSE06 is 1.66 eV, and without phonons nothing is absorbed between the two.", "The transition across r²SCAN+rVV10's least direct gap, at the zone-boundary point k = (1, 0, 0), is forbidden or nearly so: its Kane energy 2|p|²/m is under 0.01 eV. The first transition at that point whose mean Kane energy is 1 eV or more lies 0.57 eV higher.", "Direct absorption that is under 1 per μm, but can still matter in a thick piece, begins at the least direct gap of 2.26 eV.", "The polarisations' onsets lie close together: their spread, from where one reaches 1 per μm to where all do, is 0.04 eV.", "Up to 9 eV, the mean ε₂, smoothed by 0.1 eV, has peaks of 11 at 3.6 eV and 9.9 at 4.9 eV.", "The mean index rises by 0.6722 from 656 to 486 nm, for an Abbe number of 3.3, which doesn't count, since the crystal absorbs at or near those wavelengths.", "Sunlight (AM1.5G) offers 23.8 mA/cm² above the band gap of 1.66 eV, of which a film 500 nm thick on a mirror, with no reflection at its front, absorbs 5.6 by direct transitions. With only the radiative loss of a perfect absorber with that gap, a film's efficiency would be 6.7%. With so indirect a gap a real film also absorbs with a phonon's help, as silicon does, and could be far more efficient.", "Spin–orbit coupling, which is left out, narrows the least direct gap by 0.10 eV, and may move the onsets by as much.", "The remaining notes are on the crystal's structure and ground state.", "Another structure of this formula, one built by analogy with a form of SrIn₂Te₄, in space group Cccm, lies 59 meV per atom below the crystal."]}, "run_times": {"this_property": ["HSE06 single point with band energies (7 atoms, 4×4×4 k-mesh, bands at 4 k-points): 11 s on 16 vCPUs (AMD EPYC).", "r²SCAN+rVV10 single point with independent-particle optics (7 atoms, 4×4×4 k-mesh, 99 bands, k·p interpolation between the k-points): 60 s on 4 vCPUs (Intel Xeon).", "r²SCAN+rVV10 single point with independent-particle optics (7 atoms, 4×4×4 k-mesh, 1 k-point for the optics, 20 empty bands): 19 s on 4 vCPUs (Intel Xeon).", "Together these used 8.2 vCPU-minutes."]}}